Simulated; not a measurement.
{"material": "amorphous Al₃₅Hf₂₄Si₂₄Zr₁₇ oxynitride with 9% N", "family": "amorphous high-κ oxides", "design": {"base": "Al", "second": "Hf", "second_percent": 24, "third": "Zr", "third_percent": 17, "fourth": "Si", "fourth_percent": 24, "nitrogen": 9}, "nominal_atomic_percent": {"Al": 12.74, "Hf": 8.74, "N": 5.72, "O": 57.87, "Si": 8.74, "Zr": 6.19}, "method": "One cell of this glass, which learned potentials quenched from the melt and DFT then relaxed. One cell's values scatter about the glass's. Springs kept the hot anions from pairing. So fast a quench leaves more disorder than a real glass has, and the composition may really crystallise or unmix. VASP then calculated the cells in r²SCAN+rVV10 at one k-point, without spin. A learned potential proposes how the ions follow a strain or a field, and directions in which it slides are pinned. That can leave one cell's modulus a fifth too high. The moduli are Voigt's averages, an upper bound. Neighbours are counted within 1.32 times the cation's usual distance to its three nearest anions, and their means are over the cations. The mean bond length averages each kind of bond's median. The formation energy is from the elements' crystals and molecules, with no correction. The electrons' responses are plain r²SCAN's. The spectrum is of independent electrons on a finer mesh, with the empty bands raised by HSE06's shift. Tauc's line is fitted where α is 30,000 to 200,000 per cm, and no gap is given where it ends well below the cells' lowest transitions. The index is at 633 nm, from ε∞ in a finite field, with that spectrum's dispersion.", "check_against_measurements": {"summary": "Against measurements on dense films and bulk glasses of oxides and oxynitrides, this method's mean error, and its root-mean-square error in a change, were: density 1% low and 5% (45 cases); Young's modulus 18% low and 21% (29 cases); index 1% high and 3% (34 cases); dielectric constant κ 3% low and 37% (76 cases); Tauc gap 13% low and 23% (31 cases, and 1 with no value). Over amorphous materials of all sorts, they were 1% high and 2% for 50 bond lengths, and 1% high and 13% for 53 coordination numbers. No formation energy or thermal conductivity was compared.", "properties": {"density": {"bar": "met", "least_change_taken_as_resolved": "12%"}, "Young's modulus": {"bar": "missed, with an error in a change of 21% (23% among films), against a bar of 11% and 64% for predicting no change", "least_change_taken_as_resolved": "26%"}, "refractive index": {"bar": "missed, with an error in a change of 4.1% among films, against a bar of 3.5% and 19% for predicting no change", "least_change_taken_as_resolved": "7%"}, "dielectric constant κ": {"bar": "missed, with an error in a change of 37% (45% among films), against a bar of 15% and 90% for predicting no change", "least_change_taken_as_resolved": "57%"}, "Tauc gap": {"bar": "missed, with an error in a change of 23%, against a bar of 9% and 39% for predicting no change", "least_change_taken_as_resolved": "26%"}, "mean bond length": {"bar": "missed, with an error in a change of 2.7% among films, against a bar of 2% and 22% for predicting no change", "least_change_taken_as_resolved": "4%"}, "mean coordination number": {"bar": "missed, with an error in a change of 13% (15% among films), against a bar of 10% and 69% for predicting no change", "least_change_taken_as_resolved": "17%"}}}, "atoms_in_the_cell": {"Al": 14, "Hf": 9, "N": 6, "O": 60, "Si": 9, "Zr": 6}, "density_g_per_cm3": 5.183, "youngs_modulus_gpa": 130.675, "mean_coordination": 5.079, "mean_bond_length_angstrom": 1.941, "formation_energy_ev_per_atom": -3.105, "bulk_modulus_gpa": 121.721, "shear_modulus_gpa": 49.458, "failures": [], "structure_from_the_learned_potential": {"cubic_cell_side_angstrom": 10.721, "positions_angstrom": {"Al": [[7.014, 6.665, 4.31], [5.485, 0.93, 1.018], [5.71, 4.065, 7.334], [9.517, 1.381, 3.022], [7.722, 1.526, 10.278], [3.102, 0.011, 2.495], [4.27, 5.271, 1.542], [2.996, 9.48, 9.957], [1.57, 2.197, 3.232], [5.773, 7.918, 6.587], [0.537, 9.433, 3.457], [3.293, 6.203, 10.071], [5.059, 2.024, 8.894], [1.137, 5.254, 1.337]], "Hf": [[10.46, 10.696, 10.354], [8.545, 9.569, 4.889], [8.864, 3.811, 7.892], [6.592, 5.665, 9.564], [4.156, 10.272, 7.278], [9.485, 4.077, 4.536], [8.441, 7.046, 7.455], [3.631, 7.61, 4.423], [7.084, 1.594, 5.544]], "N": [[4.357, 9.294, 3.354], [0.175, 7.203, 7.513], [8.71, 0.372, 6.185], [6.369, 7.226, 8.252], [3.587, 1.43, 7.925], [4.749, 1.069, 2.775]], "O": [[5.847, 2.986, 4.303], [7.086, 7.499, 2.738], [6.129, 9.666, 7.213], [9.329, 5.698, 6.021], [6.762, 7.65, 0.114], [4.214, 6.691, 2.56], [0.472, 4.97, 4.51], [1.887, 2.787, 9.911], [0.166, 9.734, 6.826], [10.033, 8.265, 4.439], [6.117, 2.4, 7.07], [6.385, 0.904, 9.345], [9.175, 3.883, 2.282], [7.669, 5.073, 3.94], [4.912, 5.794, 10.685], [10.653, 2.329, 3.938], [7.269, 5.365, 1.062], [2.33, 3.905, 6.736], [0.605, 1.539, 6.44], [10.608, 4.482, 0.177], [8.056, 2.151, 3.662], [8.408, 2.904, 9.521], [1.642, 0.184, 3.484], [9.176, 7.37, 1.043], [1.732, 8.227, 4.172], [9.658, 10.43, 3.377], [1.028, 3.626, 2.108], [5.471, 6.815, 5.073], [2.482, 6.389, 5.844], [4.103, 8.546, 6.165], [4.942, 0.515, 5.427], [4.595, 9.707, 9.187], [0.395, 9.102, 1.606], [1.896, 0.262, 10.183], [2.32, 9.15, 8.228], [6.886, 10.452, 4.132], [7.204, 4.956, 7.534], [4.263, 1.689, 10.626], [8.493, 10.666, 10.465], [3.404, 7.842, 10.568], [8.47, 8.821, 8.281], [10.067, 1.714, 1.223], [3.024, 2.849, 3.975], [3.422, 9.872, 1.014], [0.132, 9.027, 9.495], [10.299, 0.918, 8.603], [0.545, 6.512, 2.399], [0.839, 6.825, 0.007], [2.735, 5.172, 0.718], [4.899, 3.803, 2.231], [7.59, 7.834, 5.634], [0.104, 4.035, 8.117], [6.036, 9.996, 0.845], [8.6, 3.028, 6.065], [5.477, 3.806, 9.093], [2.499, 5.797, 8.556], [6.893, 2.077, 1.059], [2.369, 1.566, 1.643], [4.547, 5.223, 6.907], [8.882, 5.77, 9.068]], "Si": [[4.501, 2.663, 3.442], [7.654, 6.959, 1.312], [5.251, 10.587, 3.969], [2.971, 5.329, 6.983], [2.612, 1.652, 0.037], [10.216, 0.506, 6.984], [0.738, 8.754, 7.995], [0.046, 7.557, 1.268], [10.346, 3.348, 1.293]], "Zr": [[1.779, 2.392, 7.833], [6.777, 9.393, 9.234], [0.442, 6.749, 5.307], [4.857, 8.438, 1.366], [0.256, 5.777, 9.052], [7.096, 3.641, 2.506]]}}, "structure_relaxed_by_dft": {"cubic_cell_side_angstrom": 10.705, "positions_angstrom": {"Al": [[7.016, 6.647, 4.31], [5.475, 0.928, 1.013], [5.709, 4.06, 7.317], [9.486, 1.368, 3.015], [7.722, 1.513, 10.274], [3.09, 0.009, 2.49], [4.273, 5.267, 1.539], [2.992, 9.48, 9.923], [1.558, 2.19, 3.232], [5.763, 7.91, 6.582], [0.533, 9.415, 3.457], [3.267, 6.204, 10.067], [5.056, 2.031, 8.887], [1.129, 5.247, 1.341]], "Hf": [[10.454, 10.657, 10.365], [8.531, 9.541, 4.871], [8.838, 3.788, 7.882], [6.588, 5.652, 9.551], [4.146, 10.269, 7.257], [9.472, 4.055, 4.531], [8.445, 7.032, 7.432], [3.635, 7.591, 4.414], [7.068, 1.582, 5.538]], "N": [[4.339, 9.286, 3.341], [0.163, 7.172, 7.493], [8.698, 0.365, 6.166], [6.373, 7.249, 8.26], [3.575, 1.442, 7.924], [4.739, 1.08, 2.773]], "O": [[5.832, 2.984, 4.317], [7.108, 7.49, 2.749], [6.13, 9.663, 7.184], [9.315, 5.677, 5.999], [6.738, 7.641, 0.123], [4.227, 6.681, 2.566], [0.487, 4.943, 4.487], [1.878, 2.804, 9.901], [0.156, 9.703, 6.808], [10.017, 8.242, 4.417], [6.116, 2.391, 7.081], [6.372, 0.911, 9.351], [9.151, 3.872, 2.28], [7.659, 5.056, 3.938], [4.899, 5.799, 10.664], [10.624, 2.317, 3.923], [7.267, 5.362, 1.051], [2.319, 3.896, 6.731], [0.611, 1.524, 6.415], [10.576, 4.482, 0.177], [8.039, 2.149, 3.662], [8.399, 2.906, 9.532], [1.636, 0.183, 3.492], [9.166, 7.384, 1.006], [1.736, 8.212, 4.159], [9.636, 10.404, 3.365], [1.018, 3.617, 2.1], [5.471, 6.807, 5.071], [2.481, 6.375, 5.834], [4.099, 8.537, 6.149], [4.908, 0.523, 5.417], [4.592, 9.707, 9.161], [0.403, 9.103, 1.588], [1.888, 0.271, 10.146], [2.315, 9.139, 8.197], [6.869, 10.446, 4.144], [7.199, 4.957, 7.521], [4.259, 1.704, 10.618], [8.489, 10.634, 10.444], [3.386, 7.847, 10.544], [8.479, 8.816, 8.25], [10.039, 1.699, 1.218], [3.008, 2.853, 3.976], [3.429, 9.889, 0.994], [0.144, 8.996, 9.486], [10.292, 0.903, 8.593], [0.518, 6.506, 2.402], [0.862, 6.8, 0.015], [2.731, 5.167, 0.734], [4.897, 3.802, 2.236], [7.585, 7.814, 5.63], [0.091, 4.018, 8.103], [6.037, 9.979, 0.87], [8.578, 3.009, 6.058], [5.485, 3.813, 9.085], [2.492, 5.794, 8.544], [6.889, 2.07, 1.067], [2.349, 1.555, 1.64], [4.546, 5.224, 6.912], [8.867, 5.76, 9.055]], "Si": [[4.486, 2.666, 3.449], [7.65, 6.959, 1.309], [5.23, 10.574, 3.961], [2.966, 5.318, 6.979], [2.606, 1.659, 0.034], [10.199, 0.496, 6.971], [0.732, 8.721, 7.978], [0.052, 7.554, 1.254], [10.318, 3.336, 1.285]], "Zr": [[1.762, 2.377, 7.83], [6.778, 9.364, 9.2], [0.451, 6.724, 5.276], [4.844, 8.436, 1.343], [0.253, 5.751, 9.047], [7.077, 3.63, 2.506]]}}, "run_times": ["melt and quench on the learned potential PET-MAD-S 1.6, 6 runs (96 to 104 atoms): 6,034 to 7,169 s each on 4 vCPUs (AMD EPYC).", "r²SCAN+rVV10 relaxation in VASP, 6 runs (96 to 104 atoms): 199 to 692 s each on 16 vCPUs (AMD EPYC, Intel Xeon).", "r²SCAN response to a field in VASP, 4 runs (96 to 99 atoms): 720 to 1,492 s each on 16 vCPUs (AMD EPYC, Intel Xeon).", "r²SCAN+rVV10 force constants in VASP, 4 runs (96 to 99 atoms): 393 to 533 s each on 16 vCPUs (AMD EPYC, Intel Xeon).", "r²SCAN+rVV10 elastic constants in VASP, 6 runs (96 to 104 atoms): 656 to 1,189 s each on 16 vCPUs (AMD EPYC, Intel Xeon).", "HSE06 levels in VASP, 4 runs (96 to 99 atoms): 104 to 183 s each on 16 vCPUs (AMD EPYC, Intel Xeon).", "r²SCAN optical spectrum in VASP, 4 runs (96 to 99 atoms): 379 to 700 s each on 16 vCPUs (AMD EPYC, Intel Xeon)."]}